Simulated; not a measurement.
{"formula": "Ca3As2", "space_group": "R-3c", "property": "spin–orbit splittings at the band edges", "method": {"name": "r²SCAN with spin–orbit coupling", "program": "dft", "known_error": "In our tests on 11 semiconductors with no atom heavier than tellurium, r²SCAN's split-off energies were typically 5% under the measured ones (in Carrier and Wei, arXiv:cond-mat/0403409), while its gaps are usually too narrow, and its spin splittings have had only one test against measurement (Sakano et al., arXiv:1205.3005)."}, "notes": ["The bands, and so the gap, were made self-consistent with spin–orbit coupling, with no atom moved.", "The crystal has an inversion, which with time reversal keeps every level twofold, so no band's spins are split.", "The remaining notes are on the crystal's structure and ground state.", "The gap in r²SCAN+rVV10 is typically 20 to 30% too narrow, by our tests."], "caution": "The crystal's structure or ground state is in some doubt; see the notes after the results.", "values": {"r²SCAN_gap_without_the_coupling_eV": 1.74, "r²SCAN_gap_with_the_coupling_eV": 1.72, "valence_top_at": "Γ", "conduction_bottom_at": "Γ", "valence_spin_splitting_meV": 0, "valence_spin_splitting_coefficient_α_eV_Å": 0, "conduction_spin_splitting_meV": 0, "conduction_spin_splitting_coefficient_α_eV_Å": 0}, "structure": {"cell": {"a": 7.448, "c": 19.195}, "sites": [["Ca", "18e", 0.2906, 0, 0.25], ["As", "12c", 0, 0, 0.1429]], "relaxed_in": "r²SCAN+rVV10", "starting_structure": "a calculated one, made by putting other elements into a structure from the Materials Project or the Crystallography Open Database and relaxing it with the learned potential PET-OMat"}, "ground_state": {"method": "r²SCAN+rVV10", "program": "dft", "energy_above_hull_meV_per_atom": 62, "magnetic_order": "none"}, "notes_on_the_results": {"notes": ["Without the coupling, neither edge is a threefold level that lies clear of the other bands, so no split-off energy is given.", "The remaining notes are on the crystal's structure and ground state.", "The crystal lies 62 meV per atom above another structure of this formula, one from our own calculations in space group Pnma."]}, "run_times": {"this_property": ["r²SCAN single point, 2 runs (10 atoms): 6 s (3×3×3 k-mesh) and 11 s (5×5×5 k-mesh) on 4 vCPUs (AMD EPYC).", "r²SCAN single point with band energies, 2 runs (10 atoms, 3×3×3 k-mesh): 7 s (bands at 4 k-points) and 11 s (bands at 32 k-points) on 4 vCPUs (AMD EPYC).", "r²SCAN+SOC single point with band energies (10 atoms, 3×3×3 k-mesh, with a search for the band edges over many further k-points): 12 s on 16 vCPUs (AMD EPYC).", "Together these used 5.5 vCPU-minutes."]}}